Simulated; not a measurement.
{"formula": "Cd4ZnO5", "space_group": "R3m", "property": "surface energy and band edges", "of": {"face": "(1 1 -2 0)", "termination": "Cd4ZnO5, with Cd4ZnO5 at 1.74 Å beneath it as cut"}, "method": {"name": "r²SCAN on a slab, with HSE06 for the band edges that are marked so", "program": "dft", "known_error": "In our tests on ten faces, ionisation energies were on average 0.4 eV off in HSE06 and 0.8 in r²SCAN, and up to 1.1 and 1.7 too low (MgO), and seven faces' affinities 0.3 and 0.4 eV off on average, and up to 0.9 and 1.2; the surface energy is untested."}, "notes": ["The cut breaks 9.1 Cd–O (2.18 Å) and 2.3 Zn–O (2.08 Å) bonds per nm², for the two new faces together.", "The slab is bare and stoichiometric. A learned potential (PET-OMat) chose its cut and starting positions, from which r²SCAN relaxed it, with its middle held. A reconstruction may have been missed.", "The remaining notes are on the crystal's structure and ground state.", "The gap of an oxide of Zn, Cd, In or tetravalent Sn in r²SCAN is often half the real one."], "structure": {"cell": {"a": 3.489, "c": 43.648}, "sites": [["Cd", "3a", 0, 0, 0], ["Cd", "3a", 0, 0, 0.1951], ["Cd", "3a", 0, 0, 0.4025], ["Cd", "3a", 0, 0, 0.5975], ["Zn", "3a", 0, 0, 0.7985], ["O", "3a", 0, 0, 0.0499], ["O", "3a", 0, 0, 0.245], ["O", "3a", 0, 0, 0.4529], ["O", "3a", 0, 0, 0.6475], ["O", "3a", 0, 0, 0.8428]], "relaxed_in": "r²SCAN", "starting_structure": "a calculated one from the Alexandria database", "slab": {"atoms": 90, "thickness_A": 15.7, "surface_cell": {"a": 6.04, "b": 14.69, "gamma": 82.1}}}, "values": {"surface_energy_J_per_m2": 0.79, "ionisation_energy_eV": 5.73, "electron_affinity_eV": 5.6, "ionisation_energy_hse06_eV": 6.36, "electron_affinity_hse06_eV": 5.28, "gap_at_face_eV": 0.13, "tensile_surface_stress_averaged_over_directions_N_per_m": -0.2, "outer_atoms_move_out_from_slab_middle_A": {"Cd": {"least": -0.19, "greatest": -0.04}, "O": {"least": -0.65, "greatest": 0.18}, "Zn": -0.74}}, "ground_state": {"method": "r²SCAN", "program": "dft", "energy_above_hull_meV_per_atom": 110, "magnetic_order": "none"}, "run_times": {"this_property": ["The learned potential PET-OMat, first guess at the structure, which DFT may not use (10 atoms): 7 s on 4 vCPUs (Intel Xeon).", "The learned potential PET-OMat, screening and relaxations of candidate slabs, 4 runs (at most 128 atoms): from 1.8 min (1 face) to 4.6 min (14 faces) on 16 vCPUs, summing to 14 min.", "r²SCAN relaxation in a fixed cell, 5 runs (cell with vacuum): from 40 s (60 atoms, 8 k-points, 4 steps) to 4.4 min (60 atoms, 33 k-points, 10 steps) on 16 vCPUs (AMD EPYC), summing to 8.8 min.", "r²SCAN single point, 5 runs: from 20 s (10 atoms, 200 k-points) to 4.2 min (60 atoms, 10 k-points, cell with vacuum) on 4 vCPUs, summing to 8.4 min.", "r²SCAN single point, 19 runs: from 18 s (20 atoms, 120 k-points) to 7.5 min (120 atoms, 32 k-points, cell with vacuum) on 16 vCPUs (AMD EPYC), summing to 39 min.", "r²SCAN single point with band energies, 2 runs (cell with vacuum): 2.7 min (90 atoms, 10 k-points, bands at 17 k-points) and 4.3 min (60 atoms, 64 k-points, bands at 29 k-points) on 16 vCPUs (AMD EPYC).", "r²SCAN single point with band energies, 2 runs (10 atoms, bands at 1 k-point): 10 s (121 k-points) and 13 s (169 k-points) on 4 vCPUs (AMD EPYC).", "HSE06 single point (10 atoms, 121 k-points): 18 s on 16 vCPUs (Intel Xeon 6975P-C).", "HSE06 single point (60 atoms, 6 k-points, cell with vacuum): 4.3 min on 16 vCPUs (AMD EPYC).", "Together these used 20 vCPU-hours.", "These runs were for 6 cuts of its faces together."]}}